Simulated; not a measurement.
{"formula": "(O2)Sb(Cl2)F6", "space_group": "P-1", "property": "orbital make-up of the electronic states", "method": {"name": "r²SCAN+rVV10, with Löwdin's projections of the states", "program": "our DFT code", "known_error": "In our tests on 61 crystals, our DFT code and VASP agreed within 0.05 eV on a centre and 1 point on a share nine times in ten, but another choice of orbitals often changes a share by 10 to 60% of itself, and typically moves a centre by 0.1 eV, or by 0.3 for an early metal's d and 0.7 for a metal's p."}, "notes": ["Our DFT code projects the states on free atoms' orbitals, made orthogonal by Löwdin's method, and our own script averages over energy, so counts and shares are approximate.", "A shell's centre is the mean energy of the middle 80% of its filled states, over all its element's atoms, and its marks are the means around their 10% and 90% points. Its count includes its share of the bonds, so a formally empty shell has one too.", "What a shell has below the lowest energy that is counted, as in the 2s bands of N, O and F, is left out, so its count can be short.", "Energies are from the valence-band top, and states are counted down to −12 eV, or −17 for Sb 5s. A shell may have gaps between its marks, so its centre is a mean and needn't be a level. Weight in a distant band can pull a mark far out, and the centre too.", "The shares of the highest filled and the lowest empty state are means over any states that are degenerate with them. Those within 0.3 eV can differ, since a flatter band nearby can outweigh that state.", "The rest of the states lies in shells that aren't named, such as most elements' outer s, or in no orbital, as between the atoms.", "These states are calculated without spin–orbit coupling, which would split Sb 5p.", "The remaining notes are on the crystal's structure and ground state.", "Where the moments lie on non-metals, the gap in r²SCAN+rVV10 can be far narrower than a hybrid functional's.", "r²SCAN+rVV10 can choose the wrong magnetic order, or give one to a crystal that really has none."], "caution": "The crystal's structure or ground state is in some doubt; see the notes after the results.", "values": {"filled_shells": {"Sb 5s": {"electrons_per_atom": 0.6, "centre_eV": -7.76, "lower_mark_eV": -7.9, "upper_mark_eV": -7.5}, "Sb 5p": {"electrons_per_atom": 0.8, "centre_eV": -4.59, "lower_mark_eV": -4.9, "upper_mark_eV": -3.4}, "Cl 3p": {"electrons_per_atom": 4.5, "centre_eV": -2.72, "lower_mark_eV": -5.8, "upper_mark_eV": -0.2}, "O 2p": {"electrons_per_atom": 3.5, "centre_eV": -6.07, "lower_mark_eV": -8.3, "upper_mark_eV": -0.7}, "F 2p": {"electrons_per_atom": 5.6, "centre_eV": -2.53, "lower_mark_eV": -4.9, "upper_mark_eV": -1.5}}, "shares_within_0.3_eV_of_the_valence_band_top_percent": {"Cl 3p": 84, "O 2p": 11, "F 2p": 4}, "shares_within_0.3_eV_of_the_conduction_band_bottom_percent": {"O 2p": 52, "Cl 3p": 45, "F 2p": 2, "the rest": 1}, "shares_of_the_highest_filled_state_percent": {"Cl 3p": 85, "O 2p": 11, "F 2p": 3}, "shares_of_the_lowest_empty_state_percent": {"O 2p": 53, "Cl 3p": 45, "F 2p": 2, "the rest": 1}}, "structure": {"cell": {"a": 5.139, "b": 6.471, "c": 11.25, "alpha": 74.79, "beta": 80.46, "gamma": 82.63}, "sites": [["Sb", "1a", 0, 0, 0], ["Sb", "1g", 0, 0.5, 0.5], ["Cl", "2i", 0.3725, 0.2993, 0.175], ["Cl", "2i", 0.3888, 0.5403, 0.775], ["O", "2i", 0.2873, 0.9063, 0.6403], ["O", "2i", 0.4313, -0.002, 0.6739], ["F", "2i", 0.0749, 0.0459, 0.1513], ["F", "2i", 0.0754, 0.3951, 0.6668], ["F", "2i", 0.1616, 0.7161, 0.0389], ["F", "2i", 0.2079, 0.2606, 0.4558], ["F", "2i", 0.296, 0.6624, 0.4584], ["F", "2i", 0.3244, 0.1026, 0.9145]], "relaxed_in": "r²SCAN+rVV10", "starting_structure": "a calculated one from the Materials Cloud three-dimensional crystals database, as copied in the data set Massive Atomic Diversity"}, "ground_state": {"method": "r²SCAN+rVV10", "program": "our DFT code", "energy_above_hull_meV_per_atom": 0, "magnetic_order": "antiferromagnetic", "kind_of_order_is_decided_in_this_method": false}, "notes_on_the_results": {"notes": ["The remaining notes are on the crystal's structure and ground state.", "The magnetic order is undecided, since the lowest states are too close to rank with confidence."]}, "run_times": {"this_property": ["Our DFT code, r²SCAN+rVV10 single point with density of states (22 atoms, 60 k-points, 594-point k-mesh for the density of states, spin-polarised): 4.2 min on 16 vCPUs (AMD EPYC)."]}}